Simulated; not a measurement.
{"formula": "Ca2Ni3Cu4", "space_group": "Fmmm", "property": "electric field gradients and quadrupole couplings", "method": {"name": "r²SCAN", "program": "our DFT code", "known_error": "In our tests on 74 crystals, 83 quadrupole couplings of various elements lay typically 10% from the measured ones, and within 25% four times in five, though small ones can be far off."}, "notes": ["The gradients are for atoms at rest. Vzz is the tensor's principal value of largest size. A coupling is the size of eQVzz/h, for the isotope's tabulated quadrupole moment Q (Stone, IAEA, INDC(NDS)-0833, 2021). A site's number counts its element's sites in the structure's order."], "caution": "Some of these results are doubtful; see the notes after them.", "values": {"sites": {"Ca": {"Vzz_1e21_V_per_m2": 2.13, "asymmetry": 0.27, "isotope": "43Ca", "quadrupole_coupling_size_MHz": 2.11, "highest_NQR_line_MHz": 0.448}, "Ni1": {"Vzz_1e21_V_per_m2": -3.58, "asymmetry": 0.63, "isotope": "61Ni", "quadrupole_coupling_size_MHz": 14.0, "highest_NQR_line_MHz": 7.46}, "Ni2": {"Vzz_1e21_V_per_m2": 3.38, "asymmetry": 0.5, "isotope": "61Ni", "quadrupole_coupling_size_MHz": 13.2, "highest_NQR_line_MHz": 6.89}, "Cu": {"Vzz_1e21_V_per_m2": -3.75, "asymmetry": 0.79, "Vzz_axis": "at 13° to its shortest bond (to Cu)", "isotope": "63Cu", "quadrupole_coupling_size_MHz": 20.0, "highest_NQR_line_MHz": 11.0}}}, "structure": {"cell": {"a": 4.814, "b": 8.794, "c": 12.431}, "sites": [["Ca", "8i", 0, 0, 0.3683], ["Ni", "4a", 0, 0, 0], ["Ni", "8e", 0.25, 0.25, 0], ["Cu", "16m", 0, 0.181, 0.1647]], "relaxed_in": "r²SCAN", "starting_structure": "a calculated one from the Alexandria database"}, "ground_state": {"method": "r²SCAN", "program": "our DFT code", "energy_above_hull_meV_per_atom": 44, "magnetic_order": "none"}, "notes_on_the_results": {"notes": ["By Löwdin's projections, Cu's d orbitals hold 9.77 electrons, and dxy + dx²−y² − (dxz + dyz)/2 − dz² is +0.03, with z along the axis of Vzz. These counts move charge from anions to cations, so they compare only between sites with like neighbours, and to about 0.03 electron. A positive imbalance makes Vzz more positive, but uneven p orbitals, which aren't counted, often outweigh it.", "The gradient at Ni1 and Ni2 is less sure than the known error says. In our repeats of gradients over 0.3 × 10²¹ V/m² that passed our other checks, our DFT code's and VASP's sizes differed by over a quarter at 17 of 48 sites of Ni and 12 of 44 of Ir, against 4% of all others.", "At Ca, Ni1 and Ni2, a coarser mesh of k-points may change the gradient by up to a quarter, or by 0.04 × 10²¹ V/m² where it is small."]}, "run_times": {"this_property": ["Our DFT code, r²SCAN single point with electric field gradients, 2 runs (9 atoms): 21 s (1,500 k-points) and 41 s (3,840 k-points) on 16 vCPUs (AMD EPYC).", "Our DFT code, r²SCAN single point (9 atoms, 640 k-points): 45 s on 4 vCPUs (AMD EPYC).", "Together these used 20 vCPU-minutes."]}}